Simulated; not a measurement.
{"formula": "NdOCl", "space_group": "P4/nmm", "property": "point defect", "of": {"defect": "O on Cl's site"}, "method": {"name": "DD-RSH-CAM supercell at one k-point, with the atoms held where r²SCAN left them after a search in PBEsol, and corrected for its size", "program": "VASP 6.6.1, with our DFT code for the band gap and the permittivities, and pydefect 0.10.1 for the correction"}, "notes": ["Charges from +3 to −1 were calculated, in a supercell of 48 atoms whose images lie 10.6 Å apart. There, at one mean-value k-point, away from Γ, VASP relaxed 16 defect structures with PBEsol, and then, with r²SCAN, the best at each charge that the defect held. A relaxation stops, often at its first step in the second functional, once it is predicted to gain under 4 meV more in the first or 8 meV in the second, and that gain is counted. One that runs out of steps may have up to 50 meV left. The size correction (after Kumagai and Oba) uses a static permittivity of 10.1 to 15.4 by axis.", "VASP then ran DD-RSH-CAM on five of the defect's structures and on the perfect cell, with the atoms held. Those are the states that were stable in r²SCAN or might become so, and the hybrid hasn't tested any other charge. The valence-band top is the perfect cell's highest level, moved by r²SCAN's step from its k-point to the true top, and the gap of 7.2 eV is DD-RSH-CAM's by our DFT code. The 4f electrons of Nd are held in the core, so any band edge, level or trapping that they would bring is left out. DD-RSH-CAM's share of exact exchange falls from 100% at short range to 25% at long range, which is the inverse of the crystal's electronic permittivity, and is half way between at 0.4 Å.", "Only the nearest neighbours are listed, so longer bonds may be left out.", "The remaining notes are on the crystal's structure and ground state.", "Nd is calculated as trivalent, with its 4f electrons held in the core, so their moment and levels are left out. Its PAW file is pslibrary's, regenerated with an added f projector that was set by agreement with VASP.", "The gap in r²SCAN is usually too narrow, but the 4f levels that are left out, above all Pr's and Tb's, can really lie inside a wide gap, and make the real one narrower still."], "caution": "Some of these results are doubtful; see the notes after them.", "values": {"host_band_gap_eV": 7.24, "stable_charges": [3, 2, 1, 0, -1], "transition_levels": [{"charges": "+3/+2", "above_valence_band_eV": 0.81, "below_conduction_band_eV": 6.43}, {"charges": "+2/+1", "above_valence_band_eV": 1.34, "below_conduction_band_eV": 5.9}, {"charges": "+1/0", "above_valence_band_eV": 2.84, "below_conduction_band_eV": 4.4}, {"charges": "0/-1", "above_valence_band_eV": 3.51, "below_conduction_band_eV": 3.73}]}, "structure": {"origin_choice": 2, "cell": {"a": 4.051, "c": 6.805}, "sites": [["Nd", "2c", 0.25, 0.25, 0.1739], ["O", "2a", 0.75, 0.25, 0], ["Cl", "2c", 0.25, 0.25, 0.6284]], "relaxed_in": "r²SCAN", "starting_structure": "a measured one from the Crystallography Open Database"}, "ground_state": {"method": "r²SCAN", "program": "our DFT code", "energy_above_hull_meV_per_atom": 0, "magnetic_order_without_4f_moments": "none"}, "notes_on_the_results": {"notes": ["As the Fermi level rises through the gap, the defect's charge goes from +3 to +2, then +1, then 0, then −1. (+3/+2) lies 0.81 eV above the valence-band top and 6.43 eV below the conduction-band bottom. (+2/+1) lies 1.34 eV above the valence-band top and 5.90 eV below the conduction-band bottom. (+1/0) lies 2.84 eV above the valence-band top and 4.40 eV below the conduction-band bottom. (0/−1) lies 3.51 eV above the valence-band top and 3.73 eV below the conduction-band bottom.", "Counting from the valence-band top, the study from r²SCAN's energies, in HSE06's gap of 6.1 eV, has (+2/+1) at 0.59 eV; (+1/0) at 1.82 eV; (0/−1) at 2.44 eV. That puts (+2/+1) 5.47 eV, (+1/0) 4.25 eV and (0/−1) 3.63 eV below HSE06's conduction-band bottom.", "At a charge of −1, it has 3 Nd at 2.31 to 3.15 Å, 4 O at 2.66 to 3.25 Å and 2 Cl at 3.40 Å, where Cl had 6 Nd at 3.09 to 3.71 Å, 4 O at 3.24 Å and 4 Cl at 3.36 Å (of which 3 Nd are now 3.38 to 3.78 Å away and 2 Cl are now 3.84 Å away), and lies 0.9 Å off the site. At a charge of 0, with one unpaired electron and 88% of the atoms' spin on one O, it has 4 O at 2.54 to 3.25 Å, 3 Nd at 2.56 to 3.27 Å and 2 Cl at 3.29 Å, where Cl had 6 Nd at 3.09 to 3.71 Å, 4 O at 3.24 Å and 4 Cl at 3.36 Å (of which 3 Nd are now 3.37 to 3.69 Å away and 2 Cl are now 3.77 Å away), and lies 0.7 Å off the site. At a charge of +1, it has 4 O at 1.51 to 3.34 Å, 3 Nd at 2.38 to 2.69 Å and 2 Cl at 3.55 Å, where Cl had 6 Nd at 3.09 to 3.71 Å, 4 O at 3.24 Å and 4 Cl at 3.36 Å (of which 3 Nd are now 3.76 to 4.48 Å away and 2 Cl are now 4.47 Å away), and lies 1.6 Å off the site. At a charge of +2, with one unpaired electron and 67% of the atoms' spin on one O, it has 3 O at 1.39 to 2.76 Å, 3 Nd at 2.46 to 3.01 Å and 2 Cl at 3.40 Å, where Cl had 6 Nd at 3.09 to 3.71 Å, 4 O at 3.24 Å and 4 Cl at 3.36 Å (of which 3 Nd are now 3.84 to 4.30 Å away, 1 O is now 3.50 Å away and 2 Cl are now 4.42 Å away), and lies 1.5 Å off the site. At a charge of +3, it has 3 O at 1.44 to 2.91 Å, 3 Nd at 2.44 to 3.37 Å and 2 Cl at 3.43 to 3.48 Å, where Cl had 6 Nd at 3.09 to 3.71 Å, 4 O at 3.24 Å and 4 Cl at 3.36 Å (of which 3 Nd are now 3.71 to 4.24 Å away, 1 O is now 3.51 Å away and 2 Cl are now 4.28 to 4.42 Å away), and lies 1.5 Å off the site, and one O atom has moved 1.2 Å off its site, and two O have formed a bond of 1.52 Å.", "At a charge of +2, DD-RSH-CAM leaves a force of 3.0 eV/Å, net of any in the perfect cell, on an atom, so that state might gain up to some tenths of an eV by relaxing.", "In the study in r²SCAN, the last hole at a charge of +3 and +2 is bound hardly more deeply, if at all, than one that traps itself in the perfect crystal, which gains 0.55 eV with its self-interaction avoided. So it may belong or pass to the host, and those charges may not be stable. In our tests on nine oxides of Zn, Cd or main-group metals, DD-RSH-CAM's gap was always wider than the measured one, by 0.7 eV on average. So this gap may be too wide, and levels may lie nearer one edge or both than is given."], "on_the_method": {"known_error": "This sort of defect wasn't checked systematically, but donors' levels deeper than 0.1 eV were 0.4 eV from measured ones on average, and anion vacancies' 0.2 eV."}}, "run_times": {"this_property": ["Our DFT code, r²SCAN DFPT permittivity and Born charges with their ground state (6 atoms, 96 k-points, 384-point k-mesh for the field's response in a reduced basis, 864-point k-mesh for the sum of the electric susceptibility): 85 s on 4 vCPUs (AMD EPYC).", "Our DFT code, RPA@r²SCAN dielectric matrix at one q-point with its ground state (6 atoms, 4 k-points, 1,003 empty bands, 150 eV screening cutoff): 9 s on 16 vCPUs (AMD EPYC).", "Our DFT code, DD-RSH-CAM single point (6 atoms, 75 k-points): 12 s on 16 vCPUs (AMD EPYC).", "Our DFT code, DD-RSH-CAM's screened stand-in single point with band energies (6 atoms, 75 k-points, bands at 5 k-points): 58 s on 16 vCPUs (Intel Xeon).", "Our DFT code, r²SCAN single point (6 atoms, 96 k-points): 6 s on 4 vCPUs (AMD EPYC).", "Our DFT code, HSE06 single point with band energies (6 atoms, 75 k-points, bands at 5 k-points): 35 s on 16 vCPUs (AMD EPYC).", "Our DFT code, r²SCAN single point with band energies (6 atoms, 245 k-points, bands at 4 k-points): 8 s on 4 vCPUs (AMD EPYC).", "Our DFT code, r²SCAN DFPT Γ-point phonons, permittivity and Born charges with their ground state (6 atoms, 96 k-points, 384-point k-mesh for the field's response in a reduced basis, 864-point k-mesh for the sum of the electric susceptibility): 1.7 min on 4 vCPUs (Intel Xeon 6975P-C).", "pydefect, finite-size charge corrections, 21 runs: 2 to 3 s each on 4 vCPUs, summing to 47 s.", "Its runs, timed or not, include those on the perfect crystal, and the semilocal search for the defect's structures."]}}